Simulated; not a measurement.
{"formula": "MgPdPtAg", "space_group": "Pmmm", "property": "relaxed structure and formation energy", "method": {"name": "r²SCAN", "program": "our DFT code", "known_error": "On alloys and other crystals with few anions or none in our tests, it missed measured formation enthalpies by 0.05 eV per atom and volumes by 1.5% on average. Its competing phases and elements may have used any of our builds. Put on one zero, their energies agreed within 0.13 meV per atom in nine of ten, but about one magnetic run in fifty ended in another state."}, "notes": ["A learned potential took the relaxation's first steps, and DFT finished it. No distortion of lower symmetry was looked for, except any that an order of spins or orbitals brings, so the crystal may be unstable against one.", "The values with spin–orbit coupling rest on a further run, with no atom moved. All the others leave it out. In our tests on six compounds, our DFT code and VASP differed by 0.01 eV per atom on average in the coupling's effect on the formation energy.", "The hull is built from a list of measured and predicted phases of these elements, in the same method. Most of those were relaxed by a learned potential and then loosely by DFT, which in a few left the potential's cell as it was.", "In our tests the cohesive energies of 22 transition metals missed by 0.4 eV per atom on average, and a compound carries its elements' errors in proportion.", "The states at the Fermi level are averaged over about 0.1 eV.", "The formation energy is relative to hcp Mg, fcc Pd (ferromagnetic in r²SCAN, unlike the real metal; the moments lower that metal by about 10 meV per Pd atom), fcc Pt and fcc Ag.", "Our list of phases has no other structure of this formula, so none was compared."], "structure": {"cell": {"a": 3.845, "b": 4.02, "c": 4.08}, "sites": [["Mg", "1a", 0, 0, 0], ["Pd", "1d", 0.5, 0, 0.5], ["Pt", "1f", 0.5, 0.5, 0], ["Ag", "1g", 0, 0.5, 0.5]], "relaxed_in": "r²SCAN", "before_relaxation": {"source": "a calculated one from the Alexandria database", "space_group": "Pmmm", "cell": {"a": 3.876, "b": 4.069, "c": 4.116}, "sites": [["Mg", "1a", 0, 0, 0], ["Pd", "1d", 0.5, 0, 0.5], ["Pt", "1f", 0.5, 0.5, 0], ["Ag", "1g", 0, 0.5, 0.5]]}}, "values": {"formation_energy_eV_per_atom": -0.462, "energy_above_hull_meV_per_atom": 42, "cohesive_energy_eV_per_atom": 4.05, "band_gap_eV": 0.0, "states_at_fermi_level_per_eV_per_atom": 0.37, "unenhanced_sommerfeld_coefficient_mJ_per_K2_per_mol_of_atoms": 0.88, "density_g_per_cm3": 11.42, "volume_Å3_per_atom": 15.77, "magnetic_order": "none", "formation_energy_with_spin_orbit_eV_per_atom": -0.443, "band_gap_with_spin_orbit_eV": 0.0, "states_at_fermi_level_with_spin_orbit_per_eV_per_atom": 0.39, "dimensions_of_bonding": 3, "is_polar": false, "nearest_neighbours_Å": {"Mg–Pt": 2.78, "Pd–Ag": 2.78}, "neighbours": {"Mg": "4 Pt at 2.78 Å, 4 Pd at 2.80 Å and 4 Ag at 2.86 Å [cuboctahedron]", "Pd": "4 Ag at 2.78 Å, 4 Mg at 2.80 Å and 4 Pt at 2.86 Å [cuboctahedron]", "Pt": "4 Mg at 2.78 Å, 4 Ag at 2.80 Å and 4 Pd at 2.86 Å [cuboctahedron]", "Ag": "4 Pd at 2.78 Å, 4 Pt at 2.80 Å and 4 Mg at 2.86 Å [cuboctahedron]"}, "shortest_distances_of_other_pairs_Å": {"Mg–Mg": 3.85, "Pd–Pd": 3.85, "Pt–Pt": 3.85, "Ag–Ag": 3.85}, "lowest_mixture_of_other_formulas": [{"formula": "PdAg3", "space_group": "P4/mmm", "share_of_atoms": 0.333, "formation_energy_eV_per_atom": -0.075, "structure_is_by_analogy": true}, {"formula": "MgPd2", "space_group": "Pnma", "share_of_atoms": 0.25, "formation_energy_eV_per_atom": -0.587, "structure_is_from": "the Materials Project"}, {"formula": "MgPt", "space_group": "P4/mmm", "share_of_atoms": 0.25, "formation_energy_eV_per_atom": -0.912, "structure_is_by_analogy": true}, {"formula": "MgPt3", "space_group": "Pm-3m", "share_of_atoms": 0.167, "formation_energy_eV_per_atom": -0.625, "structure_is_from": "the Materials Project"}], "energy_above_that_mixture_meV_per_atom": 42}, "notes_on_the_results": {"notes": ["No lower state came from starting with parallel spins."]}, "run_times": {"relaxation_and_ground_state": ["The learned potential PET-MAD, first guess at the structure, which DFT may not use (4 atoms): 9 s on 4 vCPUs (AMD EPYC).", "Our DFT code, r²SCAN single point, 4 runs (4 atoms): from 11 s (490 k-points, light settings) to 18 s (490 k-points, spin-polarised, light settings) on 4 vCPUs (Intel Xeon), summing to 56 s.", "Our DFT code, r²SCAN relaxation (4 atoms, 588 k-points, 6 steps): 27 s on 4 vCPUs (Intel Xeon).", "Our DFT code, r²SCAN relaxation (4 atoms, 3,380 k-points, 6 steps): 13 s on 16 vCPUs (AMD EPYC).", "Our DFT code, r²SCAN single point with band energies (4 atoms, 686 k-points, bands at 530 k-points): 25 s on 4 vCPUs (Intel Xeon).", "Our DFT code, r²SCAN single point with density of states (4 atoms, 2,304 k-points): 17 s on 4 vCPUs (AMD EPYC).", "Our DFT code, r²SCAN+SOC single point with density of states (4 atoms, 2,304 k-points): 36 s on 16 vCPUs (Intel Xeon).", "Together these used 22 vCPU-minutes."]}}